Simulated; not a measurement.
{"formula": "RbBe2UCl8", "space_group": "R-3", "property": "magnetic ground state among collinear orders", "method": {"name": "r²SCAN+U (U = 1 eV on uranium)", "program": "dft", "known_error": "On oxides and halides of Ce and uranium we have tested it on only two measured magnets, which are too few to give its error."}, "notes": ["The moments are spins alone, and a site's is that within a sphere whose radius is about 0.4 of its atom's shortest bond.", "The values with spin–orbit coupling rest on a further run, with no atom moved and the spins started along c. All the others leave it out. A small change in an actinide's spin doesn't show that the coupling matters little.", "The moments on uranium are the spins alone, without the orbital moment, which opposes the spin and is usually as large or larger. The real moments on uranium, and their order, may be quite different, or they may vanish.", "In our tests on UO₂, CeO₂ and CeF₃, the gap in r²SCAN+U was about 1 to 3 eV too narrow (against the measured gaps in Chen and Kaltsoyannis, J. Phys. Chem. C 126, 11426, 2022; Lukens et al., Chemical Science, 2023; and Itoh et al., Journal of Luminescence, 2009).", "With spin–orbit coupling a gap in r²SCAN+U is usually too narrow, so it needn't be nearer the real one than the gap without."], "caution": "Some of these results are doubtful; see the notes after them.", "values": {"magnetic_order": "ferromagnetic", "kind_of_order_is_decided_in_this_method": false, "net_moment_μB_per_formula_unit": 3.0, "magnetisation_T": 0.11, "site_moments_μB": {"U": 2.73}, "with_spin_orbit": {"sizes_of_spin_moments_μB": {"U": 2.63}, "net_spin_moment_μB_per_formula_unit": 2.9}, "without_it_on_the_same_k_points": {"sizes_of_spin_moments_μB": {"U": 2.73}, "net_spin_moment_μB_per_formula_unit": 3.0}, "list_of_orders": [{"order": "spins opposed in none of the U–U pairs at 6.26 Å and all at 9.97 Å", "energy_meV_per_magnetic_atom": 0.0}, {"order": "parallel spins", "energy_meV_per_magnetic_atom": 0}, {"order": "spins opposed in 2/3 of the U–U pairs at 6.26 Å and 2/3 at 9.97 Å", "energy_meV_per_magnetic_atom": 0.1}, {"order": "spins opposed in 2/3 of the U–U pairs at 6.26 Å and 1/3 at 9.97 Å", "energy_meV_per_magnetic_atom": 0.1}]}, "structure": {"cell": {"a": 6.259, "c": 27.881}, "sites": [["Rb", "3a", 0, 0, 0], ["Be", "6c", 0, 0, 0.2532], ["U", "3b", 0, 0, 0.5], ["Cl", "6c", 0, 0, 0.3224], ["Cl", "18f", 0.0171, 0.3163, 0.774]], "relaxed_in": "r²SCAN+U (U = 1 eV on uranium)", "starting_structure": "a calculated one from the Alexandria database"}, "ground_state": {"method": "r²SCAN+U", "program": "dft", "energy_above_hull_meV_per_atom": 48}, "notes_on_the_results": {"notes": ["By their coarse meshes of k-points, the list's energies can be several meV off.", "The lowest orders that were compared lie within 1 meV per magnetic atom of each other, so in this method the crystal would order only below about 10 K, if at all, unless other pairs of spins couple more strongly.", "The magnetic order is undecided, since the lowest states are too close to rank with confidence. One of them has opposed spins and no net moment, and the values are for another.", "This is the lowest state found from eight collinear starts. The list's distances and energies, per U, are from rougher runs with fewer k-points, on the structure relaxed from parallel spins. With the full k-points, and relaxed only where that promised a gain, the best other state lies within 0.1 meV per U of it. The list leaves out the state without moments, which lies at +3116.", "The electrons with a U may settle in several states, and this is the lowest that a search found in this cell."]}}